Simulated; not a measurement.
{"title": "Selective deposition: binding and first reactions of SiMe₃(NMe₂) [(dimethylamino)trimethylsilane] on α-cristobalite SiO₂(101) with 4.9 single silanols per nm²", "notation": "A star marks what is bound to the surface. Me is methyl and NMe₂ is dimethylamido.", "series": [{"series": "Selective deposition: SiMe₃(NMe₂) [(dimethylamino)trimethylsilane] on each surface", "what_changes": "the surface"}, {"series": "Selective deposition: each inhibitor on α-cristobalite SiO₂(101) with 4.9 single silanols per nm²", "what_changes": "the inhibitor"}], "method": {"slab": "The slab was cut from the bulk crystal, with two sheets of tetrahedra. Its lowest layers are held at the bulk's places, and their cut bonds are capped with H. Its top was annealed with the learned potential PET-MAD-S 1.6, and r²SCAN+rVV10 then chose among several forms. For this record DFT relaxed all but the 40 held atoms of the slab's 112 (Si₃₂H₁₆O₆₄), in a periodic cell of 12.86 by 12.86 Å at 99° (1.63 nm²) that is 30 Å high.", "dft": "Plane-wave PAW DFT, with a cutoff of 540 eV (around which the plane waves fade out), the Γ point alone, Gaussian smearing of 0.01 eV and a dipole correction. Each gas is one molecule in a box, at the same cutoff. Structures were converged on r²SCAN+rVV10's own forces, to 0.03 eV/Å unless a doubt says otherwise, by our optimiser, in which a learned potential only chooses the next point. Each energy is then a single point with a search for lower electronic states, magnetic ones included. The values in HSE06-D3(BJ), optB88-vdW, rev-vdW-DF2 and ωB97M-V are such single points on r²SCAN+rVV10's structures, and not those methods' own minima or saddles.", "search_for_poses": "Poses of the whole molecule were proposed by the learned potential PET-MAD-S 1.6.0 and another learned potential, from 240 starts and by brief heating. DFT relaxed 6 of the lowest. The bound state is the lowest that stayed whole, of those and of the reactions' own starts, and a lower one may exist.", "search_for_reactions": "The sorts of reaction were chosen by rule, from the molecule's groups and the face's sites. Each was searched with the potential PET-MAD (PET-MAD-S 1.6, learned from r²SCAN without spin), with D3(BJ) added, from many docked starts at a few sites of each kind and from the lowest poses, by climbing from half-made bonds and by driving them. A second search with a learned potential proposed further paths. DFT followed the likeliest paths of the likeliest sorts, going by their tops and by how firmly their products are held. A product is its own path's, and a lower one may lie at another site. A saddle has a negative curvature in DFT, and was followed down on both sides. No barrier was searched for between the gas, the bound state and a path's own start. A lower path, or another reaction altogether, may exist.", "warnings": "The optimiser's points go through the program's interface for dynamics, which can warn of a trajectory's energy whenever the search jumps to an unrelated structure. A real change of electronic state at a given structure shows against its single point, and is then listed as a doubt.", "states": "All of these are r²SCAN+rVV10's, unless a key names another method. An atom's number is its place in the cell, and a bonded neighbour is any atom within about 1.3 times the sum of the covalent radii, which at a saddle can be a mere contact. Energies count from the surface before the step, with any arriving gas far away. An imaginary wavenumber is from DFT's curvature along a direction that the optimiser's model gave, so its size is a lower limit. A slab's gap and edges are those of the whole thin slab at its k-points, surface states and underside included, so they aren't the material's own. Where a molecule has no bound empty level, its LUMO is a state of its box. The dipole is the whole cell's, and is positive where its positive end is on top. Lists of vibrations hold the other atoms still, and so can give a smaller imaginary one. Positions are those of the molecule and the atoms that hold it, with the vacuum along +z."}, "known_errors": ["This method's transition states missed our check against measurements: r²SCAN+rVV10 put 18 of 19, mostly of small molecules on silicon and metals, lower against the gas than experiments do, and was off by 0.38 eV on average (76% of their mean size, or 3.7 decades in a rate at 250 °C), and rev-vdW-DF2 by 0.30 eV (59%). A second check judged r²SCAN+rVV10's mean errors by pass marks that we fixed beforehand. Its measurements are mostly of small molecules, and its desorptions mostly of weakly bound ones, near 200 K. The 55 free-energy barriers to desorption from metals were 22% off, mostly too high, which passes, but is no better than guessing one value for all (rev-vdW-DF2 was 30% off, mostly too low, and misses). Without Au and Ag r²SCAN+rVV10's error is 32%, which would miss. The 31 on bare oxides and graphite were 18% off, which passes (rev-vdW-DF2 was 29% off, and misses). The 20 prefactors of desorption were 1.5 decades off, mostly too high, which only just passes, but is no better than guessing one value for all. The 16 free-energy barriers to a first reaction on metals were 26% off, mostly too low, which misses (rev-vdW-DF2 was 26% off, mostly too low, and misses). The 14 free-energy barriers to a layer's decomposition on metals were 51% off, mostly too high, which misses, and is no better than guessing one value for all (rev-vdW-DF2 was 50% off, and misses). The worst was four times too high, in a perfect layer that left its fragments no free site, and 3 more layers gave no value. The 10 chances that a precursor reacts at a collision were 4.2 decades off, too high in 8, which misses, and is no better than guessing one value for all (rev-vdW-DF2 was 4.0 decades off, too high in 8, and misses). About half of those references are our estimates from the dose that saturates a face, whereas the calculation is for its best site. The 12 chances that H₂ or CH₄ reacts at a collision with a metal were 1.6 decades off, too high in 12, which passes (rev-vdW-DF2 was 1.0 decades off, too high in 10, and passes). The 43 full layers' densities were 27% off, which misses. On metals the outcome was right for 42 of 43 molecules that react on heating, and 18 of 27 that leave whole, which misses. Another 5 of its slowest cases hadn't ended. No rate was checked for a precursor of Mo, Ru or Hf, on a native oxide, or for any precursor on a layer.", "In r²SCAN+rVV10, 39 bound states moved by 0.02 eV on average (1% of the binding), and by 0.2 eV at most. The tops of 34 fastest reactions moved by 0.11 eV (11% of the barrier): four were lower by 0.1 to 0.5 eV, and three were higher, the worst by 0.8 and 1.2 eV. Once a slower reaction's top fell by 0.5 eV, which made it the fastest. Both searches share their potentials and their rules for sites, so they can miss the same path.", "Outside the rates, energies are electronic ones, extrapolated to no smearing, with no zero-point, thermal or entropy terms and no spin–orbit coupling. They hold for this slab and coverage, and the slab's size wasn't varied for this case.", "The face is one ideal slab, without steps, defects or impurities other than any that its description names, and it carries one such molecule in each cell.", "These are calculated steps on ideal slabs, and no forecast of whether or where a film grows, even where the methods agree. A rule that we built on such steps called 22 of 50 published cases of selective deposition rightly (44%), where always saying “no selectivity” gets 25."], "binding": {"value": {"quantity": "adsorption energy, which is negative where it binds. With its sign turned it's the barrier to desorption, if none lies in the way of adsorption", "eV": {"r²SCAN+rVV10": -1.02, "HSE06-D3(BJ)": -1.05, "optB88-vdW": -1.18, "rev-vdW-DF2": -0.97, "ωB97M-V": -0.98}, "agreement": "The slab's 5 methods with dispersion agree on the sign, and span 0.21 eV, or 21% of r²SCAN+rVV10's value."}, "relaxed_poses_above_the_lowest_in_r²SCAN+rVV10_eV": "0.00, 0.02, 0.03, 0.04, 0.11, 0.51. These are the relaxations' own energies, before any search for a lower magnetic state.", "held_by": "1 hydrogen bond between its N and the face's H", "shortest_distances_Å": {"its N to the face's H": 1.57}, "states": {"the surface alone": {"bonded_neighbours_Å": {"H102": "O98 0.97"}, "bader_charges_e": {"H102": 0.62}, "gap_eV": {"r²SCAN+rVV10": 6.72, "HSE06-D3(BJ)": 7.77}, "band_edges_from_the_vacuum_eV": {"r²SCAN+rVV10": {"highest_filled": -8.31, "lowest_empty": -1.59}, "HSE06-D3(BJ)": {"highest_filled": -9.17, "lowest_empty": -1.4}}, "dipole_e_Å": -0.08}, "the free molecule": {"bonded_neighbours_Å": {"Si113": "N127 1.73, C114 1.87, C118 1.87, C122 1.88", "N127": "C126 1.45, C128 1.45, Si113 1.73"}, "bader_charges_e": {"Si113": 3.02, "N127": -1.51}, "homo_lumo_gap_eV": {"r²SCAN+rVV10": 4.76, "HSE06-D3(BJ)": 5.12}}, "the bound molecule": {"bonded_neighbours_Å": {"H102": "O98 1.04", "Si113": "N127 1.78, C118 1.86, C114 1.86, C122 1.87", "N127": "C126 1.47, C128 1.47, Si113 1.78"}, "bader_charges_e": {"H102": 0.62, "Si113": 3.0, "N127": -1.47, "sum over the atoms from the gas": 0.11}, "gap_eV": {"r²SCAN+rVV10": 4.85, "HSE06-D3(BJ)": 5.7}, "dipole_e_Å": 0.36}}, "vibrations": {"method": "r²SCAN+rVV10, harmonic, with imaginary wavenumbers written as negative", "moving_atoms": "C5H16NSi", "zero_point_energy_less_the_reactants_eV": 0.03, "wavenumbers_per_cm": [3115, 3106, 3105, 3101, 3099, 3098, 3096, 3095, 3056, 3049, 3020, 3017, 3017, 2979, 2974, 2258, 1513, 1497, 1492, 1481, 1467, 1457, 1455, 1451, 1446, 1443, 1439, 1432, 1319, 1284, 1277, 1274, 1269, 1186, 1150, 1110, 1088, 1065, 950, 861, 857, 857, 770, 757, 698, 690, 675, 658, 578, 410, 359, 328, 261, 250, 230, 227, 212, 204, 182, 163, 149, 136, 111, 106, 67, 57, 44, 32, 29]}, "positions_Å": "O98 1.28 11.47 13.75; H102 1.26 10.93 14.64; Si113 -0.39 9.97 16.46; C114 -1.26 11.57 16.08; H115 -1.14 11.84 15.03; H116 -2.33 11.47 16.27; H117 -0.90 12.41 16.69; C118 -1.07 8.59 15.41; H119 -2.16 8.57 15.52; H120 -0.68 7.61 15.70; H121 -0.86 8.75 14.35; C122 -0.53 9.55 18.28; H123 0.00 8.63 18.52; H124 -1.58 9.41 18.56; H125 -0.13 10.34 18.91; C126 2.12 8.98 15.81; N127 1.31 10.19 16.02; C128 2.06 11.18 16.80; H129 1.58 8.27 15.19; H130 2.38 8.49 16.76; H131 3.05 9.24 15.30; H132 1.47 12.08 16.94; H133 2.98 11.46 16.27; H134 2.34 10.79 17.79"}, "reactions": [{"sort": "exchange of its NMe₂ with the face's O–H", "equation": "O–H* + SiMe₃(NMe₂) → O–SiMe₃* + HNMe₂", "reacting_bonds": {"where_the_path's_search_began": "at an OH bonded to one Si, with that group's own hydrogen", "bonds_to_form": ["H109–N127", "Si113–O105"], "bonds_to_break": ["O105–H109"], "bonds_free_to_break_or_stay": ["Si113–N127"]}, "outcome": "Two saddles were found on the path.", "values": [{"quantity": "barrier, from the bound molecule to the highest saddle", "eV": {"r²SCAN+rVV10": 0.56, "HSE06-D3(BJ)": 0.63, "optB88-vdW": 0.59, "rev-vdW-DF2": 0.61, "ωB97M-V": 0.49}, "agreement": "The slab's 5 methods with dispersion span 0.14 eV, or 25% of r²SCAN+rVV10's value."}, {"quantity": "energy of the highest saddle, from the reactants apart", "eV": {"r²SCAN+rVV10": -0.46, "HSE06-D3(BJ)": -0.42, "optB88-vdW": -0.59, "rev-vdW-DF2": -0.36, "ωB97M-V": -0.48}, "agreement": "The slab's 5 methods with dispersion agree on the sign, and span 0.23 eV, or 50% of r²SCAN+rVV10's value."}, {"quantity": "reaction energy with all the products on the surface, from the reactants apart", "eV": {"r²SCAN+rVV10": -1.23, "HSE06-D3(BJ)": -1.27, "optB88-vdW": -1.33, "rev-vdW-DF2": -1.07, "ωB97M-V": -1.25}, "agreement": "The slab's 5 methods with dispersion agree on the sign, and span 0.26 eV, or 21% of r²SCAN+rVV10's value."}, {"quantity": "reaction energy with the by-product in the gas, from the reactants apart", "eV": {"r²SCAN+rVV10": -0.92, "HSE06-D3(BJ)": -1.0, "optB88-vdW": -0.96, "rev-vdW-DF2": -0.83, "ωB97M-V": -0.92}, "agreement": "The slab's 5 methods with dispersion agree on the sign, and span 0.17 eV, or 18% of r²SCAN+rVV10's value."}, {"quantity": "desorption energy of the by-product, which includes the surface's relaxation afterwards, with no barrier searched for", "eV": {"r²SCAN+rVV10": 0.31, "HSE06-D3(BJ)": 0.28, "optB88-vdW": 0.36, "rev-vdW-DF2": 0.23, "ωB97M-V": 0.33}, "agreement": "The slab's 5 methods with dispersion agree on the sign, and span 0.13 eV, or 42% of r²SCAN+rVV10's value."}], "states": [{"state": "the path's start", "is": "a minimum", "energy_eV": -0.92, "lengths_Å": {"H109–N127": 1.53, "Si113–O105": 3.48, "O105–H109": 1.06, "Si113–N127": 1.78}, "bonded_neighbours_Å": {"O105": "H109 1.06, Si81 1.61", "H109": "O105 1.06", "Si113": "N127 1.78, C114 1.86, C118 1.86, C122 1.87", "N127": "C128 1.47, C126 1.47, Si113 1.78"}, "bader_charges_e": {"O105": -1.53, "H109": 0.61, "Si113": 3.0, "N127": -1.47, "sum over the atoms from the gas": 0.13}, "gap_eV": {"r²SCAN+rVV10": 4.98, "HSE06-D3(BJ)": 5.81}, "dipole_e_Å": 0.42}, {"state": "saddle 1", "is": "a saddle", "energy_eV": -0.46, "lengths_Å": {"H109–N127": 1.02, "Si113–O105": 2.27, "O105–H109": 2.14, "Si113–N127": 1.92}, "angles_deg": {"O105–H109–N127": 107, "Si113–N127–H109": 105, "H109–O105–Si113": 65, "N127–Si113–O105": 77}, "imaginary_wavenumber_per_cm": 75, "bonded_neighbours_Å": {"O105": "Si81 1.58, Si113 2.27", "H109": "N127 1.02", "Si113": "C118 1.87, C114 1.87, C122 1.90, N127 1.92, O105 2.27", "N127": "H109 1.02, C128 1.48, C126 1.48, Si113 1.92"}, "bader_charges_e": {"O105": -1.61, "H109": 0.46, "Si113": 2.97, "N127": -1.3}, "gap_eV": {"r²SCAN+rVV10": 5.47, "HSE06-D3(BJ)": 6.29}, "dipole_e_Å": 0.41}, {"state": "intermediate 1", "is": "a minimum", "energy_eV": -0.5, "lengths_Å": {"H109–N127": 1.02, "Si113–O105": 1.89, "O105–H109": 2.19, "Si113–N127": 2.01}}, {"state": "saddle 2", "is": "a saddle", "energy_eV": -0.48, "lengths_Å": {"H109–N127": 1.02, "Si113–O105": 1.81, "O105–H109": 2.16, "Si113–N127": 2.12}, "angles_deg": {"O105–H109–N127": 98, "Si113–N127–H109": 103, "H109–O105–Si113": 80, "N127–Si113–O105": 79}, "imaginary_wavenumber_per_cm": 50, "bonded_neighbours_Å": {"O105": "Si81 1.60, Si113 1.81", "H109": "N127 1.02", "Si113": "O105 1.81, C118 1.88, C114 1.91, C122 1.93, N127 2.12", "N127": "H109 1.02, C128 1.48, C126 1.48, Si113 2.12"}, "bader_charges_e": {"O105": -1.67, "H109": 0.4, "Si113": 3.01, "N127": -1.18}, "gap_eV": {"r²SCAN+rVV10": 4.87, "HSE06-D3(BJ)": 5.65}, "dipole_e_Å": 0.21}, {"state": "the path's end", "is": "a minimum", "energy_eV": -1.23, "lengths_Å": {"H109–N127": 1.01, "Si113–O105": 1.67, "O105–H109": 3.12, "Si113–N127": 3.36}, "bonded_neighbours_Å": {"O105": "Si81 1.60, Si113 1.67", "H109": "N127 1.01", "Si113": "O105 1.67, C118 1.86, C122 1.86, C114 1.87", "N127": "H109 1.01, C128 1.45, C126 1.46"}, "bader_charges_e": {"O105": -1.69, "H109": 0.36, "Si113": 3.05, "N127": -1.03}, "gap_eV": {"r²SCAN+rVV10": 3.91, "HSE06-D3(BJ)": 4.8}, "dipole_e_Å": 0.21}, {"state": "the surface after the step", "is": "a minimum", "lengths_Å": {"Si113–O105": 1.66}, "bonded_neighbours_Å": {"O105": "Si81 1.61, Si113 1.66", "Si113": "O105 1.66, C122 1.86, C118 1.86, C114 1.87"}, "bader_charges_e": {"O105": -1.69, "Si113": 3.05}, "gap_eV": {"r²SCAN+rVV10": 6.19, "HSE06-D3(BJ)": 6.99}, "band_edges_from_the_vacuum_eV": {"r²SCAN+rVV10": {"highest_filled": -7.35, "lowest_empty": -1.15}, "HSE06-D3(BJ)": {"highest_filled": -8.03, "lowest_empty": -1.04}}, "dipole_e_Å": 0.33}, {"state": "the leaving gas", "is": "a molecule of C₂H₇N", "lengths_Å": {"H109–N127": 1.01}, "bonded_neighbours_Å": {"H109": "N127 1.01", "N127": "H109 1.01, C126 1.45, C128 1.45"}, "bader_charges_e": {"H109": 0.34, "N127": -1.03}, "homo_lumo_gap_eV": {"r²SCAN+rVV10": 5.15, "HSE06-D3(BJ)": 5.6}}], "vibrations_at_its_top": {"method": "r²SCAN+rVV10, harmonic, with imaginary wavenumbers written as negative", "moving_atoms": "C5H16NO2Si", "zero_point_energy_less_the_reactants_eV": 0.16, "wavenumbers_per_cm": [3401, 3168, 3154, 3126, 3125, 3116, 3114, 3110, 3097, 3094, 3074, 3043, 3041, 3032, 3018, 3005, 1509, 1506, 1495, 1488, 1463, 1463, 1460, 1453, 1452, 1448, 1436, 1430, 1416, 1324, 1286, 1274, 1270, 1245, 1132, 1113, 1057, 1023, 955, 911, 883, 869, 842, 824, 793, 737, 720, 702, 658, 625, 541, 461, 444, 355, 339, 331, 320, 305, 297, 279, 264, 246, 238, 226, 203, 166, 151, 150, 117, 101, 57, 42, 41, 31, -37]}, "positions_Å": {"saddle 1": "Si81 4.98 12.19 12.78; O105 4.81 11.42 14.15; H109 6.72 12.31 14.52; Si113 5.13 12.10 16.29; C114 3.99 13.50 15.79; H115 4.42 14.13 15.01; H116 3.08 13.07 15.37; H117 3.73 14.13 16.64; C118 4.49 10.37 16.61; H119 4.36 10.19 17.67; H120 5.15 9.61 16.21; H121 3.53 10.23 16.11; C122 5.65 12.63 18.05; H123 6.41 11.99 18.50; H124 4.76 12.53 18.68; H125 5.97 13.66 18.13; C126 7.63 13.48 15.89; N127 6.88 12.25 15.53; C128 7.71 11.04 15.76; H129 6.98 14.35 15.76; H130 8.50 13.58 15.25; H131 7.94 13.42 16.93; H132 7.21 10.18 15.32; H133 7.83 10.89 16.83; H134 8.68 11.17 15.29", "the surface after the step": "Si81 5.13 12.25 12.77; O105 4.96 11.48 14.17; Si113 4.75 11.86 15.77; C114 3.43 13.17 15.86; H115 3.74 14.06 15.31; H116 2.52 12.75 15.41; H117 3.20 13.46 16.89; C118 4.20 10.29 16.60; H119 4.00 10.45 17.66; H120 4.96 9.51 16.52; H121 3.28 9.91 16.14; C122 6.37 12.47 16.45; H123 7.15 11.71 16.33; H124 6.29 12.71 17.51; H125 6.70 13.37 15.93"}}], "rates": {"about": "Rates are by transition-state theory, from each named method's energies on r²SCAN+rVV10's structures, with a value for each temperature. The spread is the range of the methods' logarithms. rev-vdW-DF2 and optB88-vdW are close kin, so their agreement shows little. Gases are ideal, with their translation, rigid rotation, symmetry number and spin. Calculated vibrations are r²SCAN+rVV10's harmonic ones, of the whole molecule and of the surface's light atoms that it engages. A small imaginary one counts as real, and any under 50 cm⁻¹ is raised to that. Every site is taken to cover 0.2 nm², to match the calculated one, to ignore its neighbours and to trap each molecule that strikes it while it's empty. Desorption follows from that by detailed balance. “At once” marks a constant over kT/h, about 10¹³ s⁻¹, where this theory fails and no spread is given. A reaction's rate is how fast an unreacted site is converted for good, if that were its only reaction. A product can fall back until its by-product leaves, or until a further step uses it up, which is assumed to take a second. Only the time that a site spends unreacted is counted, so a rate can exceed that step's. The rate includes the wait for a molecule, so it can't exceed the collisions, and methods that all reach that limit may still differ on the barrier. Tunnelling, other conformers and a weakly bound molecule's free gliding are left out, so the spread isn't the whole error. These are single steps on an ideal face, and not rates of growth.", "celsius": [150, 250, 350, 450], "gas_pressure_Pa": 10, "log10_collisions_with_a_site_per_second": [4.4, 4.3, 4.3, 4.3], "the_whole_molecule": {"vibrations": "calculated", "entropy_of_adsorption_J_per_mol_K_at_250_C_and_1_bar": -190, "desorption": {"log10_prefactor_per_second_at_250_C": 18.1, "arrhenius_activation_energy_eV_at_250_C": {"r²SCAN+rVV10": 0.93, "rev-vdW-DF2": 0.88, "optB88-vdW": 1.09, "HSE06-D3(BJ)": 0.96, "ωB97M-V": 0.89}, "log10_rate_constant_per_second": {"r²SCAN+rVV10": [6.9, 9.1, 10.5, 11.5], "rev-vdW-DF2": [7.6, 9.6, 10.9, 11.9], "optB88-vdW": [5.0, 7.5, 9.2, 10.4], "HSE06-D3(BJ)": [6.6, 8.8, 10.3, 11.3], "ωB97M-V": [7.5, 9.5, 10.9, 11.8], "spread": [2.6, 2.1, 1.7, 1.5]}}, "log10_share_of_sites_taken_if_it_did_not_react": {"r²SCAN+rVV10": [-2.6, -4.8, -6.2, -7.3], "rev-vdW-DF2": [-3.2, -5.3, -6.6, -7.6], "optB88-vdW": [-0.7, -3.2, -4.9, -6.1], "HSE06-D3(BJ)": [-2.2, -4.5, -6.0, -7.1], "ωB97M-V": [-3.1, -5.2, -6.6, -7.6], "spread": [2.5, 2.1, 1.7, 1.5]}}, "reactions": [{"equation": "O–H* + SiMe₃(NMe₂) → O–SiMe₃* + HNMe₂", "vibrations": "calculated", "over_its_transition_state_from_the_bound_molecule": {"log10_prefactor_per_second_at_250_C": 11.4, "arrhenius_activation_energy_eV_at_250_C": {"r²SCAN+rVV10": 0.66, "rev-vdW-DF2": 0.71, "optB88-vdW": 0.69, "HSE06-D3(BJ)": 0.73, "ωB97M-V": 0.59}, "log10_rate_constant_per_second": {"r²SCAN+rVV10": [3.5, 5.0, 6.1, 6.8], "rev-vdW-DF2": [3.0, 4.6, 5.7, 6.5], "optB88-vdW": [3.3, 4.8, 5.9, 6.6], "HSE06-D3(BJ)": [2.7, 4.4, 5.5, 6.3], "ωB97M-V": [4.4, 5.7, 6.6, 7.3], "spread": [1.7, 1.3, 1.1, 1.0]}}, "log10_reverse_rate_constant_per_second": {"r²SCAN+rVV10": [1.2, 3.1, 4.3, 5.3], "rev-vdW-DF2": [2.1, 3.8, 4.9, 5.7], "optB88-vdW": [1.8, 3.5, 4.7, 5.6], "HSE06-D3(BJ)": [0.3, 2.3, 3.7, 4.7], "ωB97M-V": [1.4, 3.2, 4.4, 5.3], "spread": [1.8, 1.5, 1.2, 1.0]}, "desorption_of_its_by_product": "at once", "log10_chance_that_a_colliding_molecule_reacts_before_it_leaves": {"r²SCAN+rVV10": [-3.4, -4.0, -4.4, -4.7], "rev-vdW-DF2": [-4.5, -5.0, -5.2, -5.4], "optB88-vdW": [-1.8, -2.7, -3.3, -3.8], "HSE06-D3(BJ)": [-3.9, -4.4, -4.8, -5.0], "ωB97M-V": [-3.1, -3.8, -4.2, -4.5], "spread": [2.7, 2.3, 1.9, 1.6]}, "log10_rate_per_site_per_second": {"r²SCAN+rVV10": [1.0, 0.3, -0.2, -0.5], "rev-vdW-DF2": [-0.2, -0.6, -0.9, -1.1], "optB88-vdW": [2.5, 1.6, 1.0, 0.5], "HSE06-D3(BJ)": [0.5, -0.1, -0.5, -0.8], "ωB97M-V": [1.3, 0.5, 0.1, -0.3], "spread": [2.7, 2.2, 1.9, 1.6]}}]}, "run_times": ["placing of the adsorbate's starts, by geometry alone: 5 s on 4 vCPUs (AMD EPYC).", "relaxations with a learned potential, and not DFT, 2 runs (134 atoms): 1 to 63 s each on one shared H100.", "anneals by molecular dynamics, and relaxations with a learned potential, and not DFT, 2 runs (124 to 134 atoms): 60 to 65 s each on one shared H100.", "search for poses with the learned potential PET-MAD-S 1.6.0 and D3 (134 atoms): 1,505 s on 16 vCPUs (AMD EPYC).", "r²SCAN+rVV10 relaxation, with the learned potential PET-MAD choosing the steps, 11 runs (112 to 134 atoms): 41 to 922 s each on 16 vCPUs (AMD EPYC, Intel Xeon).", "r²SCAN+rVV10 single point, with a search for lower electronic states, 11 runs (112 to 134 atoms): 53 to 237 s each on 16 vCPUs (AMD EPYC, Intel Xeon).", "r²SCAN+rVV10 relaxation of a molecule in the DFT code, with the learned potential PET-MAD choosing the steps, 2 runs (10 to 22 atoms): 37 to 55 s each on 8 vCPUs (AMD EPYC, Intel Xeon).", "r²SCAN+rVV10 single point of a molecule in the DFT code, with a search for lower electronic states, 2 runs (10 to 22 atoms): 38 to 43 s each on 8 vCPUs (AMD EPYC, Intel Xeon).", "search for the step's paths with the learned potential PET-MAD and D3(BJ) (134 atoms): 4,350 s on 16 vCPUs (AMD EPYC).", "first guesses at the step's saddles with the learned potential PET-MAD and D3(BJ) (134 atoms): 438 s on 16 vCPUs (AMD EPYC).", "searches for saddles and their ends with a learned potential, and not DFT, 3 runs (134 atoms): 30 to 216 s each on one shared H100.", "turning groups about their bonds, with no energies: 4 s on 4 vCPUs (AMD EPYC).", "checks of the proposed structures with the learned potential PET-MAD and D3(BJ) (134 atoms): 301 s on 8 vCPUs (AMD EPYC).", "r²SCAN+rVV10 search for saddles and their ends in the DFT code, with the learned potential PET-MAD choosing the steps (134 atoms): 679 s on 32 vCPUs (AMD EPYC).", "r²SCAN+rVV10 search for saddles and their ends in the DFT code, with the learned potential PET-MAD choosing the steps (134 atoms): 940 s on 16 vCPUs (AMD EPYC).", "rev-vdW-DF2 single point of a molecule in the DFT code, with a search for lower electronic states, 2 runs (10 to 22 atoms): 22 s each on 8 vCPUs (AMD EPYC, Intel Xeon).", "optB88-vdW single point of a molecule in the DFT code, with a search for lower electronic states, 2 runs (10 to 22 atoms): 22 to 51 s each on 8 vCPUs (AMD EPYC, Intel Xeon).", "HSE06-D3(BJ) single point of a molecule in the DFT code, with a search for lower electronic states (22 atoms): 11 s on one H200.", "ωB97M-V single point of a molecule in the DFT code, with a search for lower electronic states (22 atoms): 17 s on one H200.", "HSE06-D3(BJ) single point of a molecule in the DFT code, with a search for lower electronic states (10 atoms): 29 s on 8 vCPUs (Intel Xeon).", "ωB97M-V single point of a molecule in the DFT code, with a search for lower electronic states (10 atoms): 79 s on 8 vCPUs (Intel Xeon).", "rev-vdW-DF2 single point, with a search for lower electronic states, 2 runs (112 to 134 atoms): 88 to 120 s each on 16 vCPUs (AMD EPYC, Intel Xeon).", "optB88-vdW single point, with a search for lower electronic states, 2 runs (112 to 134 atoms): 38 to 106 s each on 16 vCPUs (AMD EPYC, Intel Xeon).", "HSE06-D3(BJ) single point, with a search for lower electronic states, 2 runs (112 to 134 atoms): 205 to 335 s each on 16 vCPUs (AMD EPYC, Intel Xeon).", "ωB97M-V single point, with a search for lower electronic states, 2 runs (112 to 134 atoms): 450 to 490 s each on 16 vCPUs (AMD EPYC).", "rev-vdW-DF2 single points on 5 structures in the DFT code, with a search for lower electronic states (134 atoms): 322 s on 16 vCPUs (Intel Xeon).", "optB88-vdW single points on 5 structures in the DFT code, with a search for lower electronic states (134 atoms): 255 s on 16 vCPUs (AMD EPYC).", "HSE06-D3(BJ) single points on 5 structures in the DFT code, with a search for lower electronic states (134 atoms): 1,090 s on 16 vCPUs (AMD EPYC).", "ωB97M-V single points on 5 structures in the DFT code, with a search for lower electronic states (134 atoms): 2,431 s on 16 vCPUs (AMD EPYC).", "r²SCAN+rVV10 force constants by finite differences in the DFT code, 10 runs (112 to 134 atoms): 102 to 1,878 s each on 16 vCPUs (AMD EPYC, Intel Xeon).", "r²SCAN+rVV10 force constants by finite differences in the DFT code, 2 runs (10 to 22 atoms): 303 to 930 s each on 8 vCPUs (AMD EPYC, Intel Xeon)."]}